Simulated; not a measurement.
{"formula": "Rb2TlV2F7", "space_group": "I4/mmm", "property": "magnetic ground state among collinear orders", "method": {"name": "r²SCAN+U (U = 1 eV on V)", "program": "dft", "known_error": "On oxides and halides with a U in our tests, it told rightly whether a magnet has a net moment or is an antiferromagnet in 158 of 184, missed measured ordered moments by 0.3 μB on average, and gave an order to 10 of 11 that really have none. Its competing phases and elements may have used any of our builds. Put on one zero, their energies agreed within 0.13 meV per atom in nine of ten, but about one magnetic run in fifty ended in another state."}, "notes": ["The moments are spins alone, and a site's is that within a sphere whose radius is about 0.4 of its atom's shortest bond.", "The values with spin–orbit coupling rest on a further run, with no atom moved and the spins started along c. All the others leave it out.", "In our tests on five chlorides and bromides, the gap in r²SCAN with a U was up to 1.5 eV too narrow. We have tested no fluoride, whose gap may be several eV too narrow.", "With spin–orbit coupling a gap in r²SCAN+U is usually too narrow, so it needn't be nearer the real one than the gap without."], "caution": "Some of these results are doubtful; see the notes after them.", "values": {"magnetic_order": "antiferromagnetic", "kind_of_order_is_decided_in_this_method": true, "net_moment_μB_per_formula_unit": 0.0, "site_moments_μB": {"V": [2.26, -2.26]}, "with_spin_orbit": {"sizes_of_spin_moments_μB": {"V": 2.26}}, "without_it_on_the_same_k_points": {"sizes_of_spin_moments_μB": {"V": 2.26}}, "list_of_orders": [{"order": "the ground state's order (spins opposed in all of the V–V pairs at 4.18 Å, all at 4.22 Å and half at 7.50 Å)", "energy_meV_per_magnetic_atom": -25}, {"order": "spins opposed in all of the V–V pairs at 4.18 Å, none at 4.22 Å and half at 7.50 Å", "energy_meV_per_magnetic_atom": -21}, {"order": "spins opposed in half of the V–V pairs at 4.18 Å, all at 4.22 Å and half at 7.50 Å", "energy_meV_per_magnetic_atom": -15.0}, {"order": "spins opposed in half of the V–V pairs at 4.18 Å, none at 4.22 Å and half at 7.50 Å", "energy_meV_per_magnetic_atom": -10.2}, {"order": "parallel spins", "energy_meV_per_magnetic_atom": 0}]}, "structure": {"cell": {"a": 4.179, "c": 22.229}, "sites": [["Rb", "4e", 0, 0, 0.1857], ["Tl", "2a", 0, 0, 0], ["V", "4e", 0, 0, 0.4052], ["F", "2b", 0, 0, 0.5], ["F", "4e", 0, 0, 0.3118], ["F", "8g", 0, 0.5, 0.0956]], "relaxed_in": "r²SCAN+U (U = 1 eV on V)", "starting_structure": "a calculated one from the Alexandria database"}, "ground_state": {"method": "r²SCAN+U", "program": "dft", "energy_above_hull_meV_per_atom": 31}, "notes_on_the_results": {"notes": ["By their coarse meshes of k-points, the list's energies can be several meV off.", "Spins are opposed in all of the V–V pairs at 4.18 Å and in all at 4.21 Å. The pairs that F bridges at over 140° are V–F–V at 4.18 Å (179°) and 4.21 Å (180°), all opposed.", "This is the lowest state found from nine collinear starts. The list's distances and energies, per V, are from rougher runs with fewer k-points, on the structure relaxed from parallel spins. With the two compared states relaxed and with the full k-points, this state lies 26 meV per V below parallel spins. The list leaves out further states, from −4.8 up."]}}